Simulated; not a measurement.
{"formula": "AcPdTaO6", "space_group": "P-31c", "property": "Bader charges", "method": {"name": "r²SCAN, with Bader's analysis of the density", "program": "our DFT code", "known_error": "In our tests on over 100 crystals, our DFT code's and VASP's mean charges of an element differed by 0.01 e in the median, and by about 0.3 e at most, in perchlorates, where our DFT code's match a calculation with all the electrons."}, "notes": ["A Bader charge is not an oxidation state: in a salt it's usually smaller, and in an alloy it also counts how the atoms share the space.", "Our own script averages the atoms' charges, and gives any maximum of the density on a bond between two like atoms of a non-metal or metalloid to those atoms.", "The values leave out spin–orbit coupling.", "The remaining notes are on the crystal's structure and ground state.", "In our tests on compounds of Rh, Ir, Pd, Pt or Au with oxygen or a halogen, the gap in r²SCAN was typically 30 to 50% narrower than HSE06's, which may itself be too wide."], "values": {"mean_charges_e": {"Pd": 1.51, "Ac": 2.43, "Ta": 3.01, "O": -1.16}, "mean_basin_volumes_Å3": {"Pd": 11.0, "Ac": 22.6, "Ta": 9.0, "O": 14.5}}, "structure": {"cell": {"a": 5.264, "c": 10.802}, "sites": [["Pd", "2c", "1/3", "2/3", 0.25], ["Ac", "2b", 0, 0, 0], ["Ta", "2d", "2/3", "1/3", 0.25], ["O", "12i", 0.0022, 0.3752, 0.6468]], "relaxed_in": "r²SCAN", "starting_structure": "a calculated one from the Alexandria database"}, "ground_state": {"method": "r²SCAN", "program": "our DFT code", "energy_above_hull_meV_per_atom": 25, "magnetic_order": "none"}, "run_times": {"this_property": ["Our DFT code, r²SCAN single point with Bader charges (18 atoms, 196 k-points): 56 s on 4 vCPUs (Intel Xeon)."]}}